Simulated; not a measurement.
{"formula": "Yb5Re2O12", "space_group": "C2/m", "property": "Bader charges", "method": {"name": "r²SCAN, with Bader's analysis of the density", "program": "our DFT code", "known_error": "In our tests on over 100 crystals, our DFT code's and VASP's mean charges of an element differed by 0.01 e in the median, and by about 0.3 e at most, in perchlorates, where our DFT code's match a calculation with all the electrons."}, "notes": ["Sites are numbered by element in the order of the structure's list, and are given only where an element's atoms differ by 0.05 e or more.", "A Bader charge is not an oxidation state: in a salt it's usually smaller, and in an alloy it also counts how the atoms share the space.", "Our own script averages the atoms' charges, and gives any maximum of the density on a bond between two like atoms of a non-metal or metalloid to those atoms.", "Electrons between the atoms, as in an electride, count as an atom's unless the density has a maximum there.", "The values leave out spin–orbit coupling.", "The remaining notes are on the crystal's structure and ground state.", "r²SCAN binds trivalent Yb too weakly, by about 0.6 eV for each Yb atom beyond its usual error, and divalent YbCl₂ by 0.4, in our tests against measurement. It also puts Yb's filled 4f levels too high, which narrows the gap of a compound of divalent Yb or closes it.", "r²SCAN can give a metal moments that are too large, or that the real one lacks, and can choose the wrong order."], "caution": "The crystal's structure or ground state is in some doubt; see the notes after the results.", "values": {"mean_charges_e": {"Yb": 2.1, "Re": 2.41, "O": -1.27}, "charges_of_unlike_sites_e": {"Yb1": 2.14, "Yb2": 2.09, "Yb3": 2.08, "O1": -1.13, "O2": -1.26, "O3": -1.41, "O4": -1.22}, "mean_basin_volumes_Å3": {"Yb": 12.7, "Re": 9.8, "O": 13.3}}, "structure": {"cell": {"a": 12.239, "b": 5.577, "c": 7.462, "beta": 108.13}, "sites": [["Yb", "2a", 0, 0, 0], ["Yb", "4i", 0.3034, 0, 0.1381], ["Yb", "4i", 0.3164, 0, 0.6816], ["Re", "4h", 0, 0.2151, 0.5], ["O", "4i", -0.0001, 0, 0.7065], ["O", "4i", 0.4981, 0, 0.3224], ["O", "8j", 0.1539, 0.2519, 0.0736], ["O", "8j", 0.1626, 0.2501, 0.5816]], "relaxed_in": "r²SCAN", "starting_structure": "a calculated one from the Alexandria database"}, "ground_state": {"method": "r²SCAN", "program": "our DFT code", "energy_above_hull_meV_per_atom": 0, "magnetic_order": "ferromagnetic", "kind_of_order_is_decided_in_this_method": false}, "notes_on_the_results": {"notes": ["The remaining notes are on the crystal's structure and ground state.", "The magnetic order is undecided, since the lowest states are too close to rank with confidence.", "With an open 4f shell on Yb, the crystal may really have a gap: in our tests r²SCAN left none in NaYbS₂, to which HSE06 gave 2.2 eV."]}, "run_times": {"this_property": ["Our DFT code, r²SCAN single point with Bader charges (19 atoms, 400 k-points, spin-polarised): 4.9 min on 32 vCPUs (Intel Xeon)."]}}